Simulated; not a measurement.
{"formula": "TbCrB4", "space_group": "Pbam", "property": "magnetic moments under pressure", "method": {"name": "r²SCAN, from cells of slightly less and more volume with the shape and atoms relaxed, at 0 K", "program": "our DFT code", "known_error": "In our tests of r²SCAN on three strongly magnetic metals, the net moment's fall with pressure was within 12% of the measured one in two of them, but three times too small in YFe₂, and in 29 crystals whose d ln m/d ln V was 1 or more, another meta-GGA found no magnetic order in half, and typically differed by a factor of two in the rest; none of those tests used our PAW files with 4f in the core."}, "notes": ["The remaining notes are on the crystal's structure and ground state.", "Tb is calculated as trivalent, with its 4f electrons held in the core, so their moment and levels are left out. Its PAW file is pslibrary's, regenerated with an added f projector that was set by agreement with VASP.", "r²SCAN can give a metal moments that are too large, or that the real one lacks, and can choose the wrong order."], "structure": {"cell": {"a": 5.951, "b": 11.508, "c": 3.468}, "sites": [["Tb", "4g", 0.1237, 0.1513, 0], ["Cr", "4g", 0.126, 0.4173, 0], ["B", "4h", 0.0252, 0.6907, 0.5], ["B", "4h", 0.1129, 0.5463, 0.5], ["B", "4h", 0.138, 0.9677, 0.5], ["B", "4h", 0.2184, 0.8156, 0.5]], "relaxed_in": "r²SCAN", "starting_structure": "a calculated one from the Materials Project"}, "values": {"log_moment_slope_with_log_volume": 2.07, "hydrostatic_bulk_modulus_GPa": 203}, "ground_state": {"method": "r²SCAN", "program": "our DFT code", "energy_above_hull_meV_per_atom": 0, "magnetic_order_without_4f_moments": "antiferromagnetic"}, "notes_on_the_results": {"notes": ["With 2% less and more volume (steps of 0.02 in ln V), and the shape and atoms relaxed, in the same magnetic order, the pressure changes by +4.23 and −3.90 GPa, which is a bulk modulus of 203 GPa. Each 1% of volume changes a by 0.30%, b by 0.30% and c by 0.40%.", "The integral of the spin density's size, which is 0.37 μB per atom, changes by −4.15% when squeezed and by +4.14% when stretched, so d ln m/d ln V is 2.07."]}, "run_times": {"this_property": ["Our DFT code, r²SCAN relaxation in a fixed cell, 6 runs (24 atoms, 360 k-points, spin-polarised): from 53 s (2 steps) to 1.8 min (4 steps) on 16 vCPUs (AMD EPYC), summing to 8.1 min."]}}